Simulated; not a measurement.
{"material": "amorphous Mg₀.₉Al₀.₁O₁.₀₅ on 4H-SiC", "family": "amorphous insulators on GaN and silicon carbide", "design": {"channel": "4H-SiC", "host": "Mg", "guest": "Al", "share": 0.1, "nitrogen": 0}, "what": "one cell of amorphous Mg₀.₉Al₀.₁O₁.₀₅", "formula": "Al6Mg58O67", "method": "Quenched from the melt with the learned potential PET-MAD, which also gave the vibrations, and relaxed with its cell in r²SCAN (our DFT code). The gap with vibrations is from one snapshot, so its difference from the gap at rest is noisy. A gap is at Γ. It passes over one filled level for every 20 anions, and up to as many empty ones that are spread over fewer than ten atoms. The optical permittivity is from r²SCAN in VASP.", "check_against_measurements": {"summary": "Barriers for holes were compared with 18 photoemission values from three groups, mostly of simple oxides on GaN. A change of insulator within one group's values was 0.63 eV off, against 1.03 eV for predicting no change, but among the metal oxides alone it was hardly better than predicting no change. Barriers for electrons failed the same check (1.6 eV off, no better than no change), and oxynitrides, the interface's own dipole and the other properties are unchecked.", "properties": {"barrier for holes": {"bar": "missed, with an error in a change of 0.63 eV, where 0.5 was allowed and predicting no change gives 1.03", "least_change_taken_as_resolved": "0.65 eV"}}, "failed": {"barrier for electrons": "an error in a change of 1.63 eV, against a bar of 0.50 and 1.60 for predicting no change"}}, "known_limit": "Against 12 measured cases on GaN and SiC, ten of this method's conduction edges were within about 0.8 eV, as often high as low. MgO's was about 3 eV too low, and that of an oxide of Al and Ti 1.5 eV too high. So a change in the barrier for electrons between insulators was no better than predicting none.", "caveats": ["By our own rule, a cell is partly crystallised if its cations' strongest Bragg peak is over half a perfect crystal's. Glassy ones have 0.15 to 0.4 of it, and some lie between.", "The hybrid's gaps of these glasses can miss those of real films by about 2 eV either way. Silica's is 9.9 eV against a measured 8.9 (Afanas'ev and Stesmans, 2000), and MgO's barriers on GaN are 2.3 eV for holes and 0.1 for electrons, against a measured 1.2 and 2.8 (Supardan and colleagues, 2019)."], "quench_ps": 14.4, "partly_crystallised": false, "density_g_cm3": 2.837, "optical_permittivity_zz": 2.833, "gap_ev": {"r2scan": 3.154, "hse06": 4.114, "dielectric_dependent_pbe0": 5.811, "dielectric_dependent_pbe0_with_vibrations": 5.59}, "cations": {"Al": {"anions_around": 4.167, "median_bond_angstrom": 1.782}, "Mg": {"anions_around": 4.414, "median_bond_angstrom": 2.009}}, "largest_force_left_ev_angstrom": 0.011, "structure_from_learned_potential": {"lattice_angstrom": [[11.581, 0.0, 0.0], [0.0, 11.581, 0.0], [0.0, 0.0, 11.581]], "sites_fractional": [["O", 0.4872, 0.4849, 0.3479], ["Mg", 0.9951, 0.7683, 0.6887], ["Mg", 0.5889, 0.8662, 0.2678], ["O", 0.3113, 0.7989, 0.6579], ["Mg", 0.6749, 0.4612, 0.5305], ["O", 0.8982, 0.1547, 0.5145], ["Mg", 0.2503, 0.949, 0.6228], ["O", 0.837, 0.5723, 0.3778], ["Mg", 0.6251, 0.3488, 0.2794], ["O", 0.0633, 0.3761, 0.6392], ["O", 0.9204, 0.7377, 0.2408], ["Mg", 0.2425, 0.6072, 0.0368], ["O", 0.0546, 0.8964, 0.1424], ["O", 0.7692, 0.5994, 0.0799], ["Mg", 0.7021, 0.1872, 0.8649], ["Mg", 0.06, 0.5638, 0.8885], ["O", 0.0678, 0.919, 0.6334], ["O", 0.3273, 0.6037, 0.1824], ["O", 0.0901, 0.6853, 0.0406], ["Mg", 0.5466, 0.9825, 0.5547], ["O", 0.5174, 0.3636, 0.1455], ["Mg", 0.0857, 0.8268, 0.4715], ["O", 0.4105, 0.4428, 0.8549], ["Mg", 0.0948, 0.3569, 0.0701], ["O", 0.0071, 0.3093, 0.3507], ["O", 0.2949, 0.287, 0.6908], ["Mg", 0.5067, 0.124, 0.3662], ["Mg", 0.1059, 0.0517, 0.0865], ["Mg", 0.8366, 0.6395, 0.5377], ["O", 0.7903, 0.0432, 0.7892], ["O", 0.4736, 0.6553, 0.7207], ["Mg", 0.2849, 0.3494, 0.9196], ["Mg", 0.0852, 0.9979, 0.7925], ["Mg", 0.0539, 0.8373, 0.9658], ["Mg", 0.0003, 0.139, 0.3065], ["Mg", 0.02, 0.2786, 0.5119], ["O", 0.3333, 0.7027, 0.9277], ["O", 0.7619, 0.3873, 0.1769], ["Mg", 0.4598, 0.7057, 0.136], ["Mg", 0.0237, 0.0414, 0.529], ["O", 0.2288, 0.3612, 0.2194], ["Mg", 0.6346, 0.6806, 0.669], ["Mg", 0.7285, 0.4523, 0.8103], ["Mg", 0.316, 0.8709, 0.9393], ["O", 0.5402, 0.611, 0.0293], ["Mg", 0.1346, 0.5314, 0.5856], ["O", 0.133, 0.5207, 0.3952], ["O", 0.594, 0.8599, 0.6545], ["O", 0.8769, 0.1113, 0.1995], ["Al", 0.5309, 0.6272, 0.3848], ["O", 0.5882, 0.6994, 0.265], ["O", 0.2359, 0.9112, 0.4541], ["O", 0.618, 0.6227, 0.5071], ["O", 0.4162, 0.1092, 0.2081], ["Mg", 0.6773, 0.6971, 0.9792], ["O", 0.7955, 0.51, 0.6432], ["Al", 0.1552, 0.2211, 0.6969], ["Mg", 0.5119, 0.3156, 0.8835], ["Mg", 0.8786, 0.4719, 0.0583], ["Mg", 0.7179, 0.0579, 0.1817], ["Mg", 0.9041, 0.9114, 0.2525], ["Al", 0.365, 0.8621, 0.3936], ["Al", 0.0543, 0.7469, 0.1751], ["O", 0.0069, 0.6884, 0.5269], ["O", 0.3951, 0.7097, 0.4181], ["Mg", 0.615, 0.245, 0.6363], ["Mg", 0.4703, 0.599, 0.878], ["O", 0.4425, 0.9527, 0.861], ["Mg", 0.7323, 0.8879, 0.7392], ["O", 0.7299, 0.3495, 0.4177], ["O", 0.1046, 0.6288, 0.7381], ["Mg", 0.2554, 0.633, 0.3332], ["Mg", 0.415, 0.3995, 0.4713], ["O", 0.3799, 0.2428, 0.4075], ["O", 0.4001, 0.2217, 0.9643], ["O", 0.1549, 0.2168, 0.9902], ["Mg", 0.2768, 0.1159, 0.9414], ["Mg", 0.5785, 0.9594, 0.9683], ["Al", 0.378, 0.9733, 0.155], ["Mg", 0.8148, 0.2444, 0.1085], ["O", 0.9311, 0.7979, 0.8569], ["O", 0.0094, 0.4677, 0.1844], ["O", 0.1722, 0.8654, 0.8547], ["Mg", 0.8617, 0.1528, 0.684], ["Mg", 0.1606, 0.9369, 0.2907], ["O", 0.1299, 0.7426, 0.3102], ["O", 0.934, 0.3073, 0.0133], ["Mg", 0.916, 0.4111, 0.7132], ["O", 0.0011, 0.02, 0.9483], ["Mg", 0.3802, 0.6641, 0.585], ["O", 0.7005, 0.8569, 0.9177], ["O", 0.6596, 0.1118, 0.0275], ["Mg", 0.6361, 0.4698, 0.0676], ["Mg", 0.3882, 0.4474, 0.2068], ["O", 0.74, 0.906, 0.235], ["O", 0.6649, 0.3573, 0.9356], ["Mg", 0.8367, 0.6592, 0.8098], ["O", 0.4967, 0.9404, 0.3937], ["Mg", 0.2834, 0.2055, 0.2665], ["O", 0.1749, 0.4669, 0.9671], ["O", 0.0183, 0.1702, 0.7519], ["Mg", 0.8497, 0.9435, 0.9157], ["O", 0.2312, 0.0914, 0.7755], ["O", 0.5312, 0.3859, 0.5974], ["Mg", 0.8558, 0.4155, 0.318], ["Mg", 0.3173, 0.1797, 0.5472], ["Mg", 0.5151, 0.2019, 0.0996], ["O", 0.2711, 0.9897, 0.0485], ["O", 0.6409, 0.1744, 0.2746], ["O", 0.8119, 0.7521, 0.665], ["O", 0.4993, 0.8883, 0.11], ["O", 0.6758, 0.6146, 0.8296], ["O", 0.3191, 0.8729, 0.2491], ["O", 0.6193, 0.1271, 0.5145], ["Mg", 0.7475, 0.1824, 0.4226], ["Mg", 0.232, 0.7249, 0.7852], ["O", 0.3949, 0.0425, 0.6051], ["Mg", 0.4571, 0.8287, 0.7417], ["Mg", 0.4168, 0.0964, 0.7635], ["O", 0.0087, 0.9633, 0.3808], ["Al", 0.1041, 0.4147, 0.2919], ["O", 0.9032, 0.5066, 0.8641], ["O", 0.7776, 0.2903, 0.7296], ["O", 0.5551, 0.1886, 0.7797], ["Mg", 0.0024, 0.1904, 0.9182], ["Mg", 0.391, 0.431, 0.6916], ["O", 0.3106, 0.5125, 0.5645], ["Mg", 0.77, 0.6638, 0.2376], ["O", 0.1523, 0.1034, 0.2429], ["Mg", 0.9959, 0.6318, 0.3642], ["O", 0.146, 0.1621, 0.5501]]}, "structure_after_r2scan": {"lattice_angstrom": [[11.693, 0.244, -0.372], [0.244, 11.248, -0.266], [-0.372, -0.266, 11.787]], "sites_fractional": [["O", 0.4841, 0.4739, 0.3447], ["Mg", 0.9921, 0.773, 0.6782], ["Mg", 0.5859, 0.866, 0.278], ["O", 0.2995, 0.8011, 0.6561], ["Mg", 0.6867, 0.4516, 0.5563], ["O", 0.892, 0.1643, 0.5231], ["Mg", 0.2414, 0.9614, 0.6238], ["O", 0.8398, 0.588, 0.3606], ["Mg", 0.624, 0.3489, 0.2808], ["O", 0.0727, 0.3735, 0.6355], ["O", 0.9243, 0.739, 0.2217], ["Mg", 0.249, 0.6042, 0.0276], ["O", 0.0522, 0.8957, 0.1332], ["O", 0.7737, 0.5963, 0.0794], ["Mg", 0.6875, 0.1583, 0.8797], ["Mg", 0.0615, 0.5634, 0.8824], ["O", 0.0613, 0.9261, 0.6302], ["O", 0.3366, 0.6013, 0.1735], ["O", 0.0939, 0.6797, 0.03], ["Mg", 0.5397, 0.9895, 0.5651], ["O", 0.5212, 0.3628, 0.1306], ["Mg", 0.0919, 0.8268, 0.4675], ["O", 0.426, 0.4453, 0.8544], ["Mg", 0.1122, 0.3634, 0.0713], ["O", 0.006, 0.3164, 0.3485], ["O", 0.2905, 0.2919, 0.7108], ["Mg", 0.5035, 0.1248, 0.3747], ["Mg", 0.1067, 0.0518, 0.0837], ["Mg", 0.8366, 0.6477, 0.5189], ["O", 0.7893, 0.0465, 0.7921], ["O", 0.475, 0.6638, 0.7224], ["Mg", 0.2945, 0.3547, 0.8822], ["Mg", 0.0809, 0.0032, 0.7919], ["Mg", 0.0579, 0.8346, 0.9561], ["Mg", 0.9952, 0.1423, 0.2898], ["Mg", 0.018, 0.2787, 0.507], ["O", 0.3294, 0.6965, 0.9236], ["O", 0.7613, 0.3891, 0.1914], ["Mg", 0.4697, 0.6979, 0.1319], ["Mg", 0.014, 0.0436, 0.5224], ["O", 0.2332, 0.3601, 0.2256], ["Mg", 0.6287, 0.6831, 0.667], ["Mg", 0.7544, 0.4329, 0.8432], ["Mg", 0.3153, 0.8688, 0.9356], ["O", 0.5564, 0.6191, 0.0169], ["Mg", 0.1346, 0.5319, 0.5817], ["O", 0.1435, 0.5241, 0.3995], ["O", 0.5876, 0.8628, 0.6603], ["O", 0.8666, 0.1058, 0.1844], ["Al", 0.5328, 0.6198, 0.3862], ["O", 0.5853, 0.6918, 0.2714], ["O", 0.2356, 0.9138, 0.4548], ["O", 0.6204, 0.6132, 0.5102], ["O", 0.4108, 0.1113, 0.2113], ["Mg", 0.6973, 0.6885, 0.9601], ["O", 0.8351, 0.5159, 0.6189], ["Al", 0.1461, 0.2303, 0.6992], ["Mg", 0.5221, 0.3189, 0.913], ["Mg", 0.8913, 0.4758, 0.0942], ["Mg", 0.7096, 0.0574, 0.1864], ["Mg", 0.9025, 0.915, 0.238], ["Al", 0.3635, 0.8631, 0.3962], ["Al", 0.0552, 0.7419, 0.1629], ["O", 0.0077, 0.6965, 0.5148], ["O", 0.3964, 0.7056, 0.4195], ["Mg", 0.6104, 0.2459, 0.6529], ["Mg", 0.4696, 0.607, 0.874], ["O", 0.436, 0.9532, 0.8685], ["Mg", 0.7321, 0.8861, 0.7399], ["O", 0.7271, 0.3551, 0.4229], ["O", 0.1009, 0.6265, 0.7332], ["Mg", 0.2601, 0.6294, 0.3214], ["Mg", 0.4162, 0.4007, 0.4705], ["O", 0.371, 0.2365, 0.4209], ["O", 0.3941, 0.2196, 0.9535], ["O", 0.1452, 0.2042, 0.0098], ["Mg", 0.2678, 0.1164, 0.9476], ["Mg", 0.5713, 0.9427, 0.979], ["Al", 0.3723, 0.9687, 0.16], ["Mg", 0.8051, 0.2521, 0.0956], ["O", 0.9299, 0.7896, 0.8469], ["O", 0.0331, 0.4894, 0.1877], ["O", 0.1689, 0.8664, 0.851], ["Mg", 0.8539, 0.1571, 0.6885], ["Mg", 0.1559, 0.9336, 0.2891], ["O", 0.1323, 0.7424, 0.3008], ["O", 0.937, 0.3159, 0.032], ["Mg", 0.9242, 0.399, 0.7046], ["O", 0.998, 0.0221, 0.9408], ["Mg", 0.3767, 0.6639, 0.5837], ["O", 0.7036, 0.8586, 0.9168], ["O", 0.6377, 0.101, 0.0341], ["Mg", 0.6469, 0.4751, 0.0781], ["Mg", 0.3879, 0.4378, 0.1998], ["O", 0.7354, 0.8966, 0.2389], ["O", 0.6888, 0.3344, 0.9564], ["Mg", 0.8477, 0.6346, 0.7675], ["O", 0.4928, 0.9418, 0.4023], ["Mg", 0.2775, 0.1999, 0.2755], ["O", 0.1834, 0.4574, 0.9572], ["O", 0.0087, 0.1964, 0.7581], ["Mg", 0.8537, 0.9378, 0.9154], ["O", 0.2191, 0.0987, 0.7802], ["O", 0.5321, 0.3866, 0.5979], ["Mg", 0.8444, 0.4187, 0.338], ["Mg", 0.3122, 0.1844, 0.5586], ["Mg", 0.4988, 0.1921, 0.1007], ["O", 0.2691, 0.9857, 0.0489], ["O", 0.6329, 0.1695, 0.2892], ["O", 0.8098, 0.7583, 0.6507], ["O", 0.4951, 0.8821, 0.1181], ["O", 0.6944, 0.5992, 0.8119], ["O", 0.3168, 0.8759, 0.2532], ["O", 0.6184, 0.1275, 0.5261], ["Mg", 0.7377, 0.1852, 0.438], ["Mg", 0.2292, 0.7229, 0.7766], ["O", 0.3913, 0.0446, 0.6235], ["Mg", 0.4488, 0.8436, 0.7342], ["Mg", 0.4081, 0.1121, 0.783], ["O", 0.0057, 0.97, 0.3713], ["Al", 0.1091, 0.4149, 0.2969], ["O", 0.916, 0.4918, 0.8503], ["O", 0.7665, 0.306, 0.7152], ["O", 0.5511, 0.1955, 0.7891], ["Mg", 0.9983, 0.1999, 0.9246], ["Mg", 0.4022, 0.429, 0.6926], ["O", 0.3123, 0.5088, 0.5702], ["Mg", 0.7697, 0.6846, 0.2307], ["O", 0.1477, 0.1026, 0.2446], ["Mg", 0.9992, 0.635, 0.3493], ["O", 0.1433, 0.1559, 0.5567]]}, "run_times": ["r²SCAN and HSE06 on the channel's crystal in our DFT code (8 atoms): 8 s on 16 vCPUs (Intel Xeon).", "melt, quench and vibrations of the glass with PET-MAD, 6 runs (131 atoms): 1,140 to 2,102 s each on 4 vCPUs (AMD EPYC, Intel Xeon).", "r²SCAN relaxation of the glass in our DFT code, 6 runs (131 atoms): 103 to 447 s each on 16 vCPUs (AMD EPYC, Intel Xeon).", "levels of the glass in our DFT code, once with HSE06 and twice with dielectric-dependent PBE0, 6 runs (131 atoms): 285 to 595 s each on 16 vCPUs (AMD EPYC).", "melt and quench of the insulator on the channel with PET-MAD, 10 runs (303 atoms): 625 to 1,779 s each on 16 vCPUs (AMD EPYC, Intel Xeon).", "r²SCAN relaxation of the stack in our DFT code, 10 runs (399 atoms): 185 to 475 s each on 16 vCPUs (Intel Xeon)."]}